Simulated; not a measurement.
{"formula": "BaAgP3O9", "space_group": "P2_12_12_1", "property": "point defect", "of": {"defect": "Tb on Ag's site"}, "method": {"name": "HSE06 supercell at one k-point, with the atoms held where r²SCAN left them after a search in PBEsol, and corrected for its size, with the 4f electrons of Tb held in the core, as many as Tb³⁺ has", "program": "VASP 6.6.1, with our DFT code for the band gap and the permittivities, and pydefect 0.10.1 for the correction", "known_error": "This sort of defect wasn't checked systematically, but donors' levels deeper than 0.1 eV were 0.3 eV from measured ones on average, and anion vacancies' 0.5 eV; any level at which the 4f shell of Tb gains or loses an electron is missing, and so is any charge that needs one."}, "notes": ["Charges from +2 to 0 were calculated, in a supercell of 112 atoms whose images lie 11.8 Å apart. There, at one mean-value k-point, away from Γ, VASP relaxed ten defect structures with PBEsol, and then, with r²SCAN, the best at each charge that the defect held. A relaxation stops, often at its first step in the second functional, once it is predicted to gain under 4 meV more in the first or 8 meV in the second, and that gain is counted. One that runs out of steps may have up to 50 meV left. The size correction (after Kumagai and Oba) uses a static permittivity of 6.3 to 7.2 by axis.", "Only the nearest neighbours are listed, so longer bonds may be left out.", "The remaining notes are on the crystal's structure and ground state.", "r²SCAN puts Cu's and Ag's filled d levels too high, so such a compound's gap is typically 0.8 to 1.5 eV too narrow, and can close."], "caution": "Some of these results are doubtful; see the notes after them.", "values": {"host_band_gap_eV": 5.13, "stable_charges": [2, 1, 0], "further_charges_may_be_stable": true, "transition_levels": [{"charges": "+2/+1", "above_valence_band_eV": 4.48, "below_conduction_band_eV": 0.65}, {"charges": "+1/0", "above_valence_band_eV": null, "below_conduction_band_eV": null}]}, "structure": {"cell": {"a": 5.91, "b": 11.113, "c": 12.358}, "sites": [["Ag", "4a", 0.1029, 0.0166, 0.3665], ["Ba", "4a", 0.0958, 0.3904, 0.4187], ["P", "4a", 0.0896, 0.2956, 0.6854], ["P", "4a", 0.1055, 0.6537, 0.6432], ["P", "4a", 0.1113, 0.9138, 0.6317], ["O", "4a", -0.0075, 0.0627, 0.9308], ["O", "4a", 0.0139, 1.001, 0.5526], ["O", "4a", 0.0837, 0.1797, 0.763], ["O", "4a", 0.0766, 0.4021, 0.7732], ["O", "4a", 0.1062, 0.7815, 0.5806], ["O", "4a", 0.1154, 0.7979, 0.886], ["O", "4a", 0.1633, 0.0587, 0.1796], ["O", "4a", 0.1733, 0.3673, 0.1978], ["O", "4a", 0.1886, 0.6994, 0.1287]], "relaxed_in": "r²SCAN", "starting_structure": "a measured one from the Crystallography Open Database"}, "ground_state": {"method": "r²SCAN", "program": "our DFT code", "energy_above_hull_meV_per_atom": 0, "magnetic_order": "none"}, "notes_on_the_results": {"notes": ["VASP then ran HSE06 on two of the defect's structures and on the perfect cell, with the atoms held. Those are the states that were stable in r²SCAN or might become so, and the hybrid hasn't tested any other charge. The valence-band top is the perfect cell's highest level, moved by r²SCAN's step from its k-point to the true top, and the gap of 5.1 eV is HSE06's by our DFT code.", "As the Fermi level rises through the gap, the defect's charge goes from +2 to +1, then 0. (+2/+1) lies 4.48 eV above the valence-band top and 0.65 eV below the conduction-band bottom. (+1/0) isn't settled: at a charge of 0, a further electron may well be held like the one before it, but this method can't show by how much. It isn't known whether the defect can turn negative.", "Counting from the valence-band top, the study from r²SCAN's energies, in the same gap, has (+2/+1) at 3.59 eV; (+1/0) not settled. That study's energy at a charge of +1 isn't plain r²SCAN's, whose self-interaction tends to spread a carrier. The trapped electron's energy is taken from its orbital, as calculated in the same structure without that carrier. Not all of that study's levels are settled.", "At a charge of +2, it has 6 O at 2.26 to 2.34 Å, where Ag had 6 O at 2.36 to 2.67 Å. At a charge of +1, with one unpaired electron and 64% of the atoms' spin on one P and one O, it has 6 O at 2.20 to 2.35 Å, where Ag had 6 O at 2.36 to 2.67 Å.", "With self-interaction taken out, the study in r²SCAN traps an electron 1.54 eV from the conduction-band bottom, at a charge of +1. Methods can differ by half an eV or more on such a carrier, even on one structure.", "The 4f electrons of Tb are held in the core, so any band edge, level or trapping that they would bring is left out. Not every starting structure settled in the search for a distortion that traps an electron at a charge of +2, so a lower state at a charge of +1 may have been missed.", "HSE06 often makes so wide a gap too narrow, by a few tenths of an eV or, in the widest, by over 2 eV, so levels may lie further from one edge or both than is given, and one just inside the true gap may be missed."]}, "run_times": {"this_property": ["Our DFT code, r²SCAN single point (56 atoms, 12 k-points): 60 s on 4 vCPUs (AMD EPYC).", "Our DFT code, HSE06 single point with band energies (56 atoms, 8 k-points, bands at 1 k-point): 4.8 min on 32 vCPUs (AMD EPYC).", "Our DFT code, r²SCAN single point with band energies (56 atoms, 45 k-points, bands at 4 k-points): 41 s on 16 vCPUs (AMD EPYC).", "Our DFT code, r²SCAN DFPT Γ-point phonons, permittivity and Born charges with their ground state (56 atoms, 12 k-points, further k-points of its own for the field's response): 6.8 min on 16 vCPUs (AMD EPYC).", "pydefect, finite-size charge corrections, 18 runs: 2 to 10 s each on 4 vCPUs, summing to 68 s.", "Its runs, timed or not, include those on the perfect crystal, and the semilocal search for the defect's structures."]}}